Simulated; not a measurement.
{"formula": "Sc2InSe4", "space_group": "Cmcm", "property": "lattice thermal conductivity", "of": {"temperature_K": 600}, "method": {"name": "the phonons' Boltzmann equation with three-phonon, four-phonon and isotope scattering but none by electrons, and wave-like tunnelling between branches, on forces from r²SCAN", "program": "The DFT code, phono3py 4.13 and FourPhonon 1.3, with our own scripts for the force constants", "known_error": "In our tests near 300 K, some in PBEsol, crystals that were too anharmonic for this method or had imaginary modes came out at 0.3 to 4 times the measured value."}, "notes": ["The crystal is taken as perfectly ordered, and any mixing of its elements on one kind of site, as in a solid solution, would usually lower the conductivity, and greatly if their masses differ widely.", "In r²SCAN the crystal has no gap, or one of under 0.1 eV. Heat that electrons carry, which is most of a good metal's, is left out, and so is their scattering of phonons. In our test, InAs, InSb and black phosphorus, whose calculated gaps are under 0.1 eV, came within 13% of their measured conductivities. Cu, TiC and θ-TaN came within 15% of the lattice's part in published calculations that have that scattering, but W was 4 times as high. Al was about 2 to 3.5 times as high as published even without it. TiN, HfN, TaC and NbC, which were checked for their high values, were 4 to 9 times as high as published lattice parts.", "An element's sites are numbered in the order in which the structure lists them.", "The supercells' electrons are smeared by 0.2 eV, which weakens any anomaly that comes from the Fermi surface.", "Wavevectors q are in the reciprocal axes of the conventional cell. After ≡ comes the shortest equivalent one."], "caution": "Some of these results are doubtful; see the notes after them.", "structure": {"cell": {"a": 3.829, "b": 12.826, "c": 13.564}, "sites": [["Sc", "8f", 0, 0.3645, 0.0648], ["In", "4c", 0, 0.1046, 0.25], ["Se", "4a", 0, 0, 0], ["Se", "4c", 0, 0.4477, 0.25], ["Se", "8f", 0, 0.272, 0.6141]], "relaxed_in": "r²SCAN", "starting_structure": "a calculated one from the Alexandria database"}, "values": {"conductivity_W_per_m_K": null}, "ground_state": {"method": "r²SCAN", "program": "dft", "energy_above_hull_meV_per_atom": 111, "magnetic_order": "none"}, "notes_on_the_results": {"notes": ["The conductivity isn't settled, since in displacements as large as thermal motion's at 600 K the cubic forces are 30.4% of the harmonic ones, and we trust force constants of the lattice at rest only up to 30%. The fitted force constants give no imaginary phonon.", "Its phonons' widths are on average 18.5% of their frequencies, counting none as over 100%, where we trust this perturbation theory only up to 8%. The solution itself came to 0.47 W/(m K), as a mean over directions. That and the figures below may be far off, and count as no values. In our tests, crystals that were too anharmonic mostly came out at 0.4 to 0.9 times their measured conductivities, but CuI at 4 times. The force constants were fitted to the forces in 100 randomly displaced supercells, without the long-range forces of Born charges, which need a gap.", "By direction, the solution came to 0.58 W/(m K) along a, 0.42 along b and 0.40 along c.", "The heat capacity is 1.72 MJ/(m³ K). In displacements as large as classical thermal motion's, the cubic forces are 30% of the harmonic ones. The strongest bonds set that figure, which says little of a loosely held atom. Over all the modes, most of which carry little heat, the phonons' widths are on average 18.5% of their frequencies. Four-phonon collisions make 35% of the scattering of those that carry the heat.", "Half of the heat is carried by phonons below 84 cm⁻¹, and nine tenths below 226, in a spectrum that reaches 282. Half is carried by free paths of over 0.59 nm, in modes that hold 7.9% of the heat capacity. Half is carried by phonons that are faster than 1.3 km/s, and half by those that live longer than 0.49 ps. These medians follow whichever modes still carry the heat, so more scattering can raise them.", "By frequency, in steps of 50 cm⁻¹ from zero, the shares of the heat are 31, 29, 13, 12, 8 and 7%. By branch, counted from the lowest at each wavevector, the first 6 carry 6, 6, 5, 7, 9 and 2%, and the other 36 together 66%.", "These are the 8 modes with the largest shares of the heat on this mesh of 450 wavevectors, each with its number of equivalent wavevectors, its frequency, speed and lifetime, and their joint share: branch 1 at q = (0, 1/5, 0), ×2, 12 cm⁻¹, 2.3 km/s, 14 ps, 3.0%; branch 4 at q = (0, 1/5, 0), ×2, 23 cm⁻¹, 4.3 km/s, 3.9 ps, 2.9%; branch 5 at q = (0, 0, 1/3), ×2, 35 cm⁻¹, 3.9 km/s, 1.9 ps, 2.1%; branch 5 at q = (1/15, 0, 1/3), ×4, 39 cm⁻¹, 3.5 km/s, 1.3 ps, 1.7%; branch 2 at q = (0, 0, 1/3), ×2, 19 cm⁻¹, 1.9 km/s, 5.5 ps, 1.5%; branch 5 at q = (0, 1/5, 1/3), ×4, 39 cm⁻¹, 2.5 km/s, 1.5 ps, 1.1%; branch 1 at q = (0, 1/5, 1/3), ×4, 18 cm⁻¹, 2.0 km/s, 2.4 ps, 1.1%; branch 2 at q = (0, 1/5, 0), ×2, 13 cm⁻¹, 2.4 km/s, 4.3 ps, 1.0%. The modes nearest Γ also stand for the longer waves that the mesh misses, so their shares, and those of the lowest frequencies, depend on the mesh. The four-phonon rates are sampled at random, so the lifetime and share of a mode that is scattered mostly that way can be far off.", "It would be 34% higher without four-phonon scattering, the same with one isotope of each element, and the same by relaxation times. Tunnelling between modes gives 61% of it, or 0.28 W/(m K), which is left out of the shares of the heat above. Our own correction for the longest sound waves, which phono3py's mesh samples poorly, gives 3% of the conductivity. In grains of 100 nm, whose walls scatter every phonon, it is 0.46 W/(m K), or 98% as much. That includes 0.28 W/(m K) of tunnelling, which was calculated again with the walls' scattering added to the modes' widths. Of the heat in those grains, tunnelling aside, half is carried below 85 cm⁻¹ and nine tenths below 226, and the lowest three branches carry 16%. With tunnelling, the conductivity within such a grain is 0.58 W/(m K) along a, 0.41 along b and 0.40 along c. Tunnelling isn't calculated again for the mean values without four-phonon scattering and with one isotope of each element, but is held at 0.28 W/(m K).", "By the fitted force constants, the lowest optical mode at Γ is 16 cm⁻¹, with 55% of its kinetic energy on Se (40% on Se1 and 13% on Se3) and 37% on In; and the lowest mode of the waves that double the cell, at the zone-boundary point q = (1, 0, 0) ≡ (0, 1, 0), is 15 cm⁻¹, moving the atoms mostly along c, with 55% of its kinetic energy on In and 39% on Se (32% on Se1). Under 40 cm⁻¹ the fit can be off by tens of cm⁻¹, and can hide a weak instability. A mode can be low because its atoms are heavy, so these shares needn't show which atom is held most loosely.", "At 600 K its phonons are strongly damped. Heat then also shifts their frequencies, which is left out, and can change the value by a third or more.", "In its harmonic spectrum, by frozen waves, a mode at Γ or on the zone's boundary is too soft, beside the calculation's noise, to be sure of its frequency or that it's real."]}, "run_times": {"this_property": ["Drawing of randomly displaced supercells: 1 s on 4 vCPUs (AMD EPYC).", "r²SCAN single point, 104 runs: from 17 s (42 atoms, 18 k-points) to 1.9 min (70 atoms, 18 k-points) on 16 vCPUs, summing to 78 min.", "phono3py and FourPhonon, phonon Boltzmann transport with three-phonon scattering and randomly sampled four-phonon processes, after a fit of force constants to given forces (14 atoms, 450 three-phonon q-points): 3.3 min on 16 vCPUs (AMD EPYC).", "Together these used 22 vCPU-hours."]}}